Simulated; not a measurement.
{"subject": "Diffusion of Si in place of Hf, with one Hf vacancy, at charge -4, along the (001) twin boundary of HfO2 (monoclinic)", "series": ["Vacancies, alone or with a guest, diffusing along the (001) twin boundary of HfO2 (monoclinic), in which the moving element or its charge changes", "Diffusion of Si in place of Hf, with one Hf vacancy, at charge -4, along grain boundaries of HfO2 (monoclinic), in which the boundary changes"], "method": "Plane-wave PAW r²SCAN, at a cutoff of 540 eV, with no spin–orbit coupling, zero-point energy, tunnelling or entropy. The periodic cell has 336 sites and one defect, 10.4 Å from its images. Its size is fixed, as are the atoms at its second boundary, 18.4 Å away. The perfect crystal's cell has 240 sites, and meshes that are about as dense. A learned potential proposed the defect's forms and the hops between them, some of several atoms at once, within about 4.5 Å of the boundary. An optimiser of ours then relaxed on r²SCAN's forces the forms that might be lowest, and the forms and saddles of the lowest routes, aiming at 0.03 eV/Å, on 2 k-points and with a Gaussian smearing of 0.01 eV. Those runs had no spin. For some lesser hop it found only a path that stays under the route's top, and no saddle. Hops in which atoms pass from site to site in a ring round the cell were left out. Each relaxed hop was traced from end to end, in steps that move no atom by more than about 0.7 Å, so a short one may have no points but its ends and its top. No frequencies were calculated. Each energy is a single point on 2 k-points, with a search for lower electronic states, extrapolated from a smearing of 0.01 eV. In the hybrids that search is the program's lighter one. The other methods are such single points on r²SCAN's deciding structures, on 2 k-points, scaled to their own volume of HfO2: HSE06 (510 eV, lengths × 1), DD-PBE0 (510 eV, lengths × 1.001) and PBEsol (510 eV, lengths × 0.9974). Lengths, charges and moments are r²SCAN's. DD-PBE0 is a dielectric-dependent hybrid, whose share of exact exchange, 0.22, is one over r²SCAN's electronic permittivity of the host. The cell's charge is fixed, on a uniform background, with no correction for its images. Levels are means over the k-points, counted from the perfect crystal's valence edge. One with little share near the defect is the host's. The cell's charge bends the bands, and so shifts them by tenths of an eV or more. A route is a chain of hops that carries Si on without end, at least partly along the named direction, and its migration barrier is its highest point over that defect's lowest form. A guest and its vacancy or extra atom travel together, within about half the cell's width, so routes on which they part are left out. Of the host's atoms only Hf was sent from site to site, so forms and routes with antisites weren't sought, though any that turned up count. They could raise or lower the barrier. Each migration barrier counts from the lowest state in its own cell, so where the boundary binds the mover it can have a higher one than the crystal and still carry more.", "known_errors": "In random cases with a gap, a second search, twice as hard and on another potential, changed the easiest direction's value by 0.14 eV on average (10% of the mean value), and by over 0.1 eV in 2 of 12, and the other direction's by 0.05 eV on average (3% of the mean value), and by over 0.1 eV in 1 of 10. In tests, mostly of metals' grain boundaries, a new search in a cell of about twice the area changed the easiest direction's value by 0.15 eV on average (8% of the mean value), and by over 0.1 eV in 7 of 12, and the other direction's by 0.13 eV on average (6% of the mean value), and by over 0.1 eV in 3 of 11. One ordered boundary or interface at 0 K isn't a real one, which is more disordered and has many routes.", "lab_check": "This sort missed its lab check, of migration barriers in oxides. The mean error of r²SCAN was 2.69 eV for 6 measured activation energies, none in HfO₂ (75% of their size, with all of ours too low). Differences between movers in one oxide were off by 2.33 eV, or 166% of their measured size. A measured one can include the cost of forming the defect, which a migration barrier doesn't.", "clean_boundary": {"method": "r²SCAN", "crystal": "monoclinic", "disorientation_deg": 180.0, "energy_J_m2": 0.522, "excess_volume_A": 0.12, "work_of_separation_J_m2": 2.94, "roomiest_hole_radius_A": 2.12, "roomiest_hole_radius_in_the_bulk_A": 2.03, "repeat_in_coincidence_cells": 1, "found_by": "A search of 1,530 trials on interatomic potentials, ranked by the learned PET-MAD, varied the grains' slide, the boundary's number of atoms and its repeat, at the crystal's composition. r²SCAN relaxed the lowest candidates, and this is the lowest of those that ended soundly, or the simplest that ties with it."}, "gap_of_the_perfect_crystal_eV": {"r²SCAN": 4.59, "HSE06": 5.68, "DD-PBE0": 6.15, "PBEsol": 4.0}, "in_the_perfect_crystal": [{"defect": "Si in place of Hf, with one Hf vacancy", "searched": {"PET-MAD": {"starts": 73, "forms": 87, "paths": 106}, "r²SCAN": {"forms": 32, "paths": 24}}, "forms": [{"form": "A", "Si": {"neighbours_A": {"O": [1.58, 1.58, 1.66, 1.72]}, "next_atom_beyond_those_A": 2.84, "Voronoi_volume_A3": 7.7, "from_the_nearest_Hf_site_A": 1.87, "Bader_charge_e": 3.32}, "emptiest_Hf_site_before_it_was_emptied": {"neighbours_A": {"O": [2.04, 2.05, 2.14, 2.14, 2.16, 2.24, 2.25]}, "next_atom_beyond_those_A": 3.31, "Voronoi_volume_A3": 9.2}, "nearest_atom_to_that_site_now_A": 1.95, "Si_to_that_A": 1.95, "levels": {"r²SCAN": {"highest_filled": {"eV": 0.16, "share_near_the_defect": 0.57}, "lowest_empty": {"eV": 4.64, "share_near_the_defect": 0.02}}, "HSE06": {"highest_filled": {"eV": 0.18, "share_near_the_defect": 0.56}, "lowest_empty": {"eV": 5.74, "share_near_the_defect": 0.01}}}, "over_the_lowest_form_eV": {"r²SCAN": 0.0}}, {"form": "B", "Si": {"neighbours_A": {"O": [1.64, 1.67, 1.84, 1.84, 1.9]}, "next_atom_beyond_those_A": 2.65, "Voronoi_volume_A3": 6.8, "from_the_nearest_Hf_site_A": 0.46, "Bader_charge_e": 3.28}, "emptiest_Hf_site_before_it_was_emptied": {"neighbours_A": {"O": [2.04, 2.05, 2.14, 2.14, 2.16, 2.24, 2.25]}, "next_atom_beyond_those_A": 3.31, "Voronoi_volume_A3": 9.2}, "nearest_atom_to_that_site_now_A": 2.13, "Si_to_that_A": 4.02, "levels": {"r²SCAN": {"highest_filled": {"eV": 0.61, "share_near_the_defect": 0.85}, "lowest_empty": {"eV": 4.63, "share_near_the_defect": 0.03}}}, "over_the_lowest_form_eV": {"r²SCAN": 1.43}}, {"form": "C", "Si": {"neighbours_A": {"O": [1.66, 1.7, 1.81, 1.84, 1.85]}, "next_atom_beyond_those_A": 3.01, "Voronoi_volume_A3": 7.2, "from_the_nearest_Hf_site_A": 1.29, "Bader_charge_e": 3.29}, "emptiest_Hf_site_before_it_was_emptied": {"neighbours_A": {"O": [2.04, 2.05, 2.14, 2.14, 2.16, 2.24, 2.25]}, "next_atom_beyond_those_A": 3.31, "Voronoi_volume_A3": 9.2}, "nearest_atom_to_that_site_now_A": 2.16, "Si_to_that_A": 2.52, "levels": {"r²SCAN": {"highest_filled": {"eV": 0.35, "share_near_the_defect": 0.7}, "lowest_empty": {"eV": 4.62, "share_near_the_defect": 0.02}}}, "over_the_lowest_form_eV": {"r²SCAN": 1.56}}, {"form": "D", "Si": {"neighbours_A": {"O": [1.66, 1.67, 1.82, 1.82, 1.89]}, "next_atom_beyond_those_A": 2.75, "Voronoi_volume_A3": 6.9, "from_the_nearest_Hf_site_A": 0.5, "Bader_charge_e": 3.29}, "emptiest_Hf_site_before_it_was_emptied": {"neighbours_A": {"O": [2.04, 2.05, 2.14, 2.14, 2.16, 2.24, 2.25]}, "next_atom_beyond_those_A": 3.31, "Voronoi_volume_A3": 9.2}, "nearest_atom_to_that_site_now_A": 2.07, "Si_to_that_A": 3.79, "levels": {"r²SCAN": {"highest_filled": {"eV": 0.55, "share_near_the_defect": 0.79}, "lowest_empty": {"eV": 4.64, "share_near_the_defect": 0.03}}}, "over_the_lowest_form_eV": {"r²SCAN": 2.37}}, {"form": "E", "Si": {"neighbours_A": {"O": [1.68, 1.73, 1.78, 1.81, 1.9]}, "next_atom_beyond_those_A": 2.74, "Voronoi_volume_A3": 7.1, "from_the_nearest_Hf_site_A": 0.44, "Bader_charge_e": 3.29}, "emptiest_Hf_site_before_it_was_emptied": {"neighbours_A": {"O": [2.04, 2.05, 2.14, 2.14, 2.16, 2.24, 2.25]}, "next_atom_beyond_those_A": 3.31, "Voronoi_volume_A3": 9.2}, "nearest_atom_to_that_site_now_A": 2.07, "Si_to_that_A": 3.42, "levels": {"r²SCAN": {"highest_filled": {"eV": 0.33, "share_near_the_defect": 0.83}, "lowest_empty": {"eV": 4.63, "share_near_the_defect": 0.03}}}, "over_the_lowest_form_eV": {"r²SCAN": 2.54}}], "main_hops": [{"hop": 1, "between_forms": ["C", "E"], "atoms_that_move_A": [["Si", 1.1]], "Si_at_the_top": {"neighbours_A": {"O": [1.65, 1.72, 1.75, 1.8]}, "next_atom_beyond_those_A": 2.24, "Voronoi_volume_A3": 7.7, "Bader_charge_e": 3.24}, "levels": {"r²SCAN": {"highest_filled": {"eV": 0.25, "share_near_the_defect": 0.61}, "lowest_empty": {"eV": 4.63, "share_near_the_defect": 0.03}}}, "top_over_its_two_ends_eV": {"r²SCAN": [1.11, 0.13]}, "top_over_the_lowest_form_eV": {"r²SCAN": 2.67}}, {"hop": 2, "between_forms": ["one that isn't listed", "one that isn't listed"], "atoms_that_move_A": [["Hf", 1.68], ["Si", 0.82]], "Si_at_the_top": {"neighbours_A": {"O": [1.65, 1.76, 1.79, 1.81, 1.84]}, "next_atom_beyond_those_A": 2.68, "Voronoi_volume_A3": 6.8, "Bader_charge_e": 3.29}, "levels": {"r²SCAN": {"highest_filled": {"eV": 0.12, "share_near_the_defect": 0.61}, "lowest_empty": {"eV": 4.65, "share_near_the_defect": 0.05}}, "HSE06": {"highest_filled": {"eV": 0.09, "share_near_the_defect": 0.56}, "lowest_empty": {"eV": 5.75, "share_near_the_defect": 0.05}}}, "top_over_the_lowest_form_eV": {"r²SCAN": 3.16}}, {"hop": 3, "between_forms": ["D", "B"], "atoms_that_move_A": [["Hf", 2.46]], "Hf_at_the_top": {"neighbours_A": {"O": [1.9, 2.0, 2.02]}, "next_atom_beyond_those_A": 2.41, "Voronoi_volume_A3": 11.5, "Bader_charge_e": 2.72}, "levels": {"r²SCAN": {"highest_filled": {"eV": 0.5, "share_near_the_defect": 0.78}, "lowest_empty": {"eV": 4.64, "share_near_the_defect": 0.02}}, "HSE06": {"highest_filled": {"eV": 0.5, "share_near_the_defect": 0.78}, "lowest_empty": {"eV": 5.74, "share_near_the_defect": 0.02}}}, "top_over_its_two_ends_eV": {"r²SCAN": [0.84, 1.78]}, "top_over_the_lowest_form_eV": {"r²SCAN": 3.21}}], "lowest_route_in_any_direction": {"hops_in_a_repeat": 14, "repeat_A": 5.29, "highest_hop": 3, "migration_barrier_eV": {"r²SCAN": 3.21, "HSE06": 3.36, "DD-PBE0": 3.32, "PBEsol": 3.08}}}], "at_the_boundary": [{"defect": "Si in place of Hf, with one Hf vacancy", "searched": {"PET-MAD": {"starts": 99, "forms": 160, "paths": 122}, "r²SCAN": {"forms": 45, "paths": 31, "further_tops_looked_at": 4}}, "forms": [{"form": "A", "Si": {"height_A": 0.68, "neighbours_A": {"O": [1.63, 1.63, 1.65, 1.65]}, "next_atom_beyond_those_A": 2.97, "Voronoi_volume_A3": 7.5, "from_the_nearest_Hf_site_A": 1.19, "Bader_charge_e": 3.31}, "emptiest_Hf_site_before_it_was_emptied": {"height_A": 2.42, "neighbours_A": {"O": [2.03, 2.06, 2.13, 2.13, 2.19, 2.27, 2.28]}, "next_atom_beyond_those_A": 3.3, "Voronoi_volume_A3": 9.3}, "nearest_atom_to_that_site_now_A": 2.07, "Si_to_that_A": 2.97, "levels": {"r²SCAN": {"highest_filled": {"eV": 0.93, "share_near_the_defect": 0.65}, "lowest_empty": {"eV": 4.34, "share_near_the_defect": 0.0}}, "HSE06": {"highest_filled": {"eV": 1.0, "share_near_the_defect": 0.65}, "lowest_empty": {"eV": 5.43, "share_near_the_defect": 0.0}}}, "over_the_lowest_form_eV": {"r²SCAN": 0.0}}, {"form": "B", "Si": {"height_A": 0.94, "neighbours_A": {"O": [1.58, 1.59, 1.65, 1.68]}, "next_atom_beyond_those_A": 2.64, "Voronoi_volume_A3": 7.5, "from_the_nearest_Hf_site_A": 1.82, "Bader_charge_e": 3.31}, "emptiest_Hf_site_before_it_was_emptied": {"height_A": 0.0, "neighbours_A": {"O": [2.0, 2.0, 2.08, 2.08, 2.14, 2.14]}, "next_atom_beyond_those_A": 3.24, "Voronoi_volume_A3": 9.6}, "nearest_atom_to_that_site_now_A": 1.98, "Si_to_that_A": 2.29, "levels": {"r²SCAN": {"highest_filled": {"eV": 1.18, "share_near_the_defect": 0.49}, "lowest_empty": {"eV": 4.34, "share_near_the_defect": 0.0}}}, "over_the_lowest_form_eV": {"r²SCAN": 1.51}}, {"form": "C", "Si": {"height_A": 1.96, "neighbours_A": {"O": [1.71, 1.74, 1.75, 1.78, 1.83]}, "next_atom_beyond_those_A": 2.8, "Voronoi_volume_A3": 6.9, "from_the_nearest_Hf_site_A": 0.53, "Bader_charge_e": 3.29}, "emptiest_Hf_site_before_it_was_emptied": {"height_A": 0.0, "neighbours_A": {"O": [2.0, 2.0, 2.08, 2.08, 2.14, 2.14]}, "next_atom_beyond_those_A": 3.24, "Voronoi_volume_A3": 9.6}, "nearest_atom_to_that_site_now_A": 2.08, "Si_to_that_A": 3.72, "levels": {"r²SCAN": {"highest_filled": {"eV": 1.13, "share_near_the_defect": 0.8}, "lowest_empty": {"eV": 4.36, "share_near_the_defect": 0.0}}}, "over_the_lowest_form_eV": {"r²SCAN": 1.82}}, {"form": "D", "Si": {"height_A": 1.95, "neighbours_A": {"O": [1.72, 1.75, 1.78, 1.78, 1.79]}, "next_atom_beyond_those_A": 2.89, "Voronoi_volume_A3": 7.0, "from_the_nearest_Hf_site_A": 0.58, "Bader_charge_e": 3.29}, "emptiest_Hf_site_before_it_was_emptied": {"height_A": 0.0, "neighbours_A": {"O": [2.03, 2.03, 2.2, 2.2, 2.26, 2.26, 2.47, 2.47]}, "next_atom_beyond_those_A": 3.42, "Voronoi_volume_A3": 9.3}, "nearest_atom_to_that_site_now_A": 2.1, "Si_to_that_A": 3.64, "levels": {"r²SCAN": {"highest_filled": {"eV": 1.06, "share_near_the_defect": 0.79}, "lowest_empty": {"eV": 4.35, "share_near_the_defect": 0.0}}}, "over_the_lowest_form_eV": {"r²SCAN": 1.86}}, {"form": "E", "Si": {"height_A": 0.76, "neighbours_A": {"O": [1.68, 1.72, 1.75, 1.77, 1.78]}, "next_atom_beyond_those_A": 3.05, "Voronoi_volume_A3": 7.0, "from_the_nearest_Hf_site_A": 1.07, "Bader_charge_e": 3.31}, "emptiest_Hf_site_before_it_was_emptied": {"height_A": 2.82, "neighbours_A": {"O": [2.03, 2.06, 2.12, 2.13, 2.15, 2.28, 2.32]}, "next_atom_beyond_those_A": 3.32, "Voronoi_volume_A3": 9.3}, "nearest_atom_to_that_site_now_A": 2.09, "Si_to_that_A": 3.25, "levels": {"r²SCAN": {"highest_filled": {"eV": 1.32, "share_near_the_defect": 0.88}, "lowest_empty": {"eV": 4.33, "share_near_the_defect": 0.0}}}, "over_the_lowest_form_eV": {"r²SCAN": 1.87}}, {"form": "F", "Si": {"height_A": 1.89, "neighbours_A": {"O": [1.57, 1.61, 1.71, 1.74]}, "next_atom_beyond_those_A": 2.59, "Voronoi_volume_A3": 7.5, "from_the_nearest_Hf_site_A": 2.01, "Bader_charge_e": 3.29}, "emptiest_Hf_site_before_it_was_emptied": {"height_A": 2.82, "neighbours_A": {"O": [2.03, 2.06, 2.12, 2.13, 2.15, 2.28, 2.32]}, "next_atom_beyond_those_A": 3.32, "Voronoi_volume_A3": 9.3}, "nearest_atom_to_that_site_now_A": 2.04, "Si_to_that_A": 2.11, "levels": {"r²SCAN": {"highest_filled": {"eV": 1.22, "share_near_the_defect": 0.7}, "lowest_empty": {"eV": 4.35, "share_near_the_defect": 0.0}}}, "over_the_lowest_form_eV": {"r²SCAN": 4.14}}], "main_hops": [{"hop": 1, "between_forms": ["C", "B"], "atoms_that_move_A": [["Si", 1.53], ["O", 0.92]], "Si_at_the_top": {"height_A": 1.34, "neighbours_A": {"O": [1.65, 1.65, 1.72, 1.85, 2.13]}, "next_atom_beyond_those_A": 2.82, "Voronoi_volume_A3": 7.4, "Bader_charge_e": 3.27}, "levels": {"r²SCAN": {"highest_filled": {"eV": 1.11, "share_near_the_defect": 0.22}, "lowest_empty": {"eV": 4.34, "share_near_the_defect": 0.0}}}, "top_over_its_two_ends_eV": {"r²SCAN": [1.02, 1.32]}, "top_over_the_lowest_form_eV": {"r²SCAN": 2.83}}, {"hop": 2, "between_forms": ["C", "D"], "atoms_that_move_A": [["Hf", 3.17]], "Hf_at_the_top": {"height_A": 0.29, "neighbours_A": {"O": [1.93, 2.01, 2.02, 2.15, 2.38]}, "next_atom_beyond_those_A": 2.91, "Voronoi_volume_A3": 11.5, "Bader_charge_e": 2.69}, "levels": {"r²SCAN": {"highest_filled": {"eV": 1.05, "share_near_the_defect": 0.85}, "lowest_empty": {"eV": 4.36, "share_near_the_defect": 0.0}}, "HSE06": {"highest_filled": {"eV": 1.09, "share_near_the_defect": 0.85}, "lowest_empty": {"eV": 5.46, "share_near_the_defect": 0.0}}}, "top_over_its_two_ends_eV": {"r²SCAN": [2.61, 2.56]}, "top_over_the_lowest_form_eV": {"r²SCAN": 4.42}}, {"hop": 3, "between_forms": ["F", "one that isn't listed"], "atoms_that_move_A": [["Si", 1.46]], "Si_at_the_top": {"height_A": 1.95, "neighbours_A": {"O": [1.56, 1.58, 1.63]}, "next_atom_beyond_those_A": 2.33, "Voronoi_volume_A3": 8.8, "Bader_charge_e": 3.22}, "levels": {"r²SCAN": {"highest_filled": {"eV": 1.13, "share_near_the_defect": 0.67}, "lowest_empty": {"eV": 4.34, "share_near_the_defect": 0.0}}}, "top_over_the_lowest_form_eV": {"r²SCAN": 4.56}}, {"hop": 4, "between_forms": ["one that isn't listed", "one that isn't listed"], "atoms_that_move_A": [["Hf", 3.16], ["O", 0.88]], "Hf_at_the_top": {"height_A": 1.85, "neighbours_A": {"O": [1.92, 1.99, 2.1, 2.12, 2.29]}, "next_atom_beyond_those_A": 2.87, "Voronoi_volume_A3": 11.1, "Bader_charge_e": 2.67}, "levels": {"r²SCAN": {"highest_filled": {"eV": 1.31, "share_near_the_defect": 0.74}, "lowest_empty": {"eV": 4.33, "share_near_the_defect": 0.0}}, "HSE06": {"highest_filled": {"eV": 1.39, "share_near_the_defect": 0.74}, "lowest_empty": {"eV": 5.41, "share_near_the_defect": 0.0}}}, "top_over_the_lowest_form_eV": {"r²SCAN": 4.58}}, {"hop": 5, "between_forms": ["E", "F"], "atoms_that_move_A": [["Si", 1.32]], "Si_at_the_top": {"height_A": 1.54, "neighbours_A": {"O": [1.57, 1.59, 1.67]}, "next_atom_beyond_those_A": 2.21, "Voronoi_volume_A3": 7.9, "Bader_charge_e": 3.22}, "levels": {"r²SCAN": {"highest_filled": {"eV": 1.15, "share_near_the_defect": 0.66}, "lowest_empty": {"eV": 4.34, "share_near_the_defect": 0.0}}, "HSE06": {"highest_filled": {"eV": 1.22, "share_near_the_defect": 0.63}, "lowest_empty": {"eV": 5.43, "share_near_the_defect": 0.0}}}, "top_over_its_two_ends_eV": {"r²SCAN": [2.73, 0.45]}, "top_over_the_lowest_form_eV": {"r²SCAN": 4.59}}], "lowest_route_along_[100]": {"highest_hop": 5, "migration_barrier_eV": {"r²SCAN": 4.59, "HSE06": 4.6, "DD-PBE0": 4.57, "PBEsol": 4.39}}, "lowest_route_along_[010]": {"highest_hop": 2, "migration_barrier_eV": {"r²SCAN": 4.42, "HSE06": 4.38, "DD-PBE0": 4.36, "PBEsol": 4.15}}}], "result": {"in the perfect crystal": {"migration_barrier_eV": {"r²SCAN": 3.21, "HSE06": 3.36, "DD-PBE0": 3.32, "PBEsol": 3.08}}, "along [100]": {"migration_barrier_eV": {"r²SCAN": 4.59, "HSE06": 4.6, "DD-PBE0": 4.57, "PBEsol": 4.39}}, "along [010]": {"migration_barrier_eV": {"r²SCAN": 4.42, "HSE06": 4.38, "DD-PBE0": 4.36, "PBEsol": 4.15}}, "easiest_direction_less_the_perfect_crystal_eV": {"r²SCAN": 1.22, "HSE06": 1.03, "DD-PBE0": 1.04, "PBEsol": 1.08}, "agreement": "The methods agree on the sign. In r²SCAN, HSE06, DD-PBE0 and PBEsol the migration barrier is higher along the boundary. They span 0.19 eV, or 16% of the largest. A charged cell gives no segregation energy, so this doesn't say whether the boundary carries more or less than the crystal. A barrier can be higher only because the defect is bound.", "log10_rates": {"about": "The common logarithm of (kT/h) exp(−E/kT), per second, with that migration barrier as E. The prefactor is assumed, and entropies and correlation are left out, so it may be off by a few powers of ten. It's for a defect that is already there.", "at_400_C": {"easiest direction": {"r²SCAN": -19.9, "HSE06": -19.6, "DD-PBE0": -19.5, "PBEsol": -17.9, "spread": 2.0}, "perfect crystal": {"r²SCAN": -10.9, "HSE06": -12.0, "DD-PBE0": -11.7, "PBEsol": -9.9, "spread": 2.1}}, "at_1000_C": {"easiest direction": {"r²SCAN": -4.1, "HSE06": -3.9, "DD-PBE0": -3.8, "PBEsol": -3.0, "spread": 1.1}, "perfect crystal": {"r²SCAN": 0.7, "HSE06": 0.1, "DD-PBE0": 0.3, "PBEsol": 1.2, "spread": 1.1}}}}, "structures": {"of": "Si in place of Hf, with one Hf vacancy, at the boundary, relaxed in r²SCAN", "cell_A": [[10.2269, 5.1817, 0.0], [0.0, 10.3634, 0.0], [0.0, -0.7839, 36.7928]], "boundary_at_z_A": 18.4, "symbols": "O O O O O O O O O O O O O O O O O O O O O O O O O O O O O O O O Hf Hf Hf Hf Hf Hf Hf Hf O O O O O O O O O O O O O O O O O O O O O O O O O O O O O O O O O O O O O O O O O O O O O O O O O O O O O O O O O O O O O O O O O O O O O O O O O O O O O O O O O O O O O O O O O O O O O O O O O O O O O O O O O O O O O O O O O O O O O O O O O O O O O O O O O O O O O O O O O O O O O O O O O O O O O O O O O O O O O O O O O O O O O O O O O O O O O O O O O O O O O O O O O O O O O O O O Hf Hf Hf Hf Hf Hf Hf Hf Hf Hf Hf Hf Hf Hf Hf Hf Hf Hf Hf Hf Hf Hf Hf Hf Hf Hf Hf Hf Hf Hf Hf Hf Hf Hf Hf Hf Hf Hf Hf Hf Hf Hf Hf Hf Hf Hf Hf Hf Hf Hf Hf Hf Hf Hf Hf Hf Hf Hf Hf Hf Hf Hf Hf Hf Hf Hf Hf Hf Hf Hf Hf Hf Hf Hf Hf Hf Hf Hf Hf Hf Hf Hf Hf Hf Hf Hf Hf Hf Hf Hf Hf Hf Hf Hf Hf Hf Hf Hf Hf Hf Hf Hf Si", "lowest_form_A": [[4.08, 4.1, 0.68], [1.13, 1.26, 1.16], [1.46, 3.83, 1.49], [3.5, 1.05, 1.92], [3.5, 3.74, 34.87], [1.46, 0.96, 35.31], [1.13, 3.53, 35.64], [4.08, 0.69, 36.11], [4.08, 9.28, 0.68], [1.13, 6.44, 1.16], [1.46, 9.01, 1.49], [3.5, 6.23, 1.92], [3.5, 8.92, 34.87], [1.46, 6.14, 35.31], [1.13, 8.71, 35.64], [4.08, 5.88, 36.11], [9.2, 9.28, 0.68], [6.24, 6.44, 1.16], [6.58, 9.01, 1.49], [8.61, 6.23, 1.92], [8.61, 8.92, 34.87], [6.58, 6.14, 35.31], [6.24, 8.71, 35.64], [9.2, 5.88, 36.11], [9.2, 14.46, 0.68], [6.24, 11.62, 1.16], [6.58, 14.19, 1.49], [8.61, 11.42, 1.92], [8.61, 14.1, 34.87], [6.58, 11.32, 35.31], [6.24, 13.89, 35.64], [9.2, 11.06, 36.11], [2.67, 0.2, 0.0], [0.33, 2.79, 0.0], [2.67, 5.38, 0.0], [0.33, 7.97, 0.0], [7.79, 5.38, 0.0], [5.44, 7.97, 0.0], [7.79, 10.56, 0.0], [5.44, 13.15, 0.0], [3.83, 3.59, 3.24], [0.64, 1.28, 3.78], [1.08, 3.92, 4.09], [3.0, 1.62, 4.65], [3.41, 4.23, 5.83], [0.19, 1.33, 6.42], [0.65, 3.86, 6.7], [2.53, 0.93, 7.31], [2.98, 3.53, 8.44], [4.85, 1.25, 9.05], [0.21, 3.9, 9.32], [2.08, 1.66, 9.94], [2.52, 4.24, 11.07], [4.4, 1.34, 11.67], [4.85, 3.87, 11.96], [1.64, 0.94, 12.57], [2.06, 3.62, 13.75], [3.97, 1.25, 14.29], [4.42, 3.89, 14.65], [1.18, 1.77, 15.24], [1.62, 4.34, 16.5], [3.73, 1.38, 16.87], [3.93, 3.96, 17.32], [1.38, 1.35, 17.96], [0.95, 3.86, 19.0], [3.99, 0.88, 19.57], [3.66, 3.42, 19.93], [1.71, 0.49, 20.48], [1.24, 3.14, 21.6], [4.47, 0.89, 22.22], [4.01, 3.54, 22.52], [2.13, 1.27, 23.13], [1.67, 3.87, 24.22], [4.92, 0.92, 24.85], [4.45, 3.45, 25.12], [2.59, 0.53, 25.76], [2.1, 3.11, 26.84], [0.24, 0.88, 27.48], [4.88, 3.54, 27.74], [3.02, 1.28, 28.37], [2.55, 3.87, 29.47], [0.68, 0.93, 30.09], [0.21, 3.46, 30.37], [3.44, 0.55, 30.97], [3.01, 3.17, 32.14], [1.1, 0.86, 32.7], [0.65, 3.51, 33.01], [3.84, 1.2, 33.55], [3.83, 8.77, 3.24], [0.64, 6.46, 3.78], [1.08, 9.1, 4.08], [3.0, 6.8, 4.65], [3.41, 9.41, 5.83], [0.19, 6.51, 6.42], [0.65, 9.04, 6.69], [2.53, 6.11, 7.31], [2.98, 8.7, 8.43], [4.85, 6.43, 9.06], [0.2, 9.09, 9.3], [2.07, 6.84, 9.94], [2.53, 9.42, 11.07], [4.4, 6.52, 11.68], [4.87, 9.05, 11.96], [1.65, 6.14, 12.54], [2.07, 8.77, 13.77], [3.95, 6.44, 14.32], [4.43, 9.07, 14.59], [1.22, 6.8, 15.14], [1.55, 8.96, 16.78], [3.61, 6.55, 16.93], [3.99, 9.14, 17.21], [0.84, 6.59, 17.73], [0.92, 8.92, 19.1], [3.99, 6.1, 19.56], [3.66, 8.63, 19.87], [1.65, 5.85, 20.33], [1.27, 8.32, 21.65], [4.5, 6.08, 22.2], [4.03, 8.72, 22.5], [2.14, 6.41, 23.08], [1.69, 9.04, 24.24], [4.92, 6.11, 24.85], [4.45, 8.63, 25.11], [2.58, 5.72, 25.75], [2.11, 8.3, 26.84], [0.24, 6.06, 27.48], [4.88, 8.72, 27.74], [3.02, 6.46, 28.37], [2.55, 9.05, 29.47], [0.68, 6.12, 30.1], [0.21, 8.64, 30.37], [3.44, 5.74, 30.97], [3.01, 8.35, 32.14], [1.1, 6.04, 32.7], [0.65, 8.69, 33.01], [3.84, 6.38, 33.55], [8.94, 8.77, 3.24], [5.75, 6.46, 3.78], [6.2, 9.1, 4.09], [8.12, 6.8, 4.65], [8.52, 9.4, 5.83], [5.3, 6.51, 6.42], [5.76, 9.04, 6.7], [7.64, 6.12, 7.31], [8.09, 8.7, 8.44], [9.96, 6.44, 9.04], [5.32, 9.08, 9.32], [7.2, 6.83, 9.94], [7.62, 9.4, 11.07], [9.52, 6.48, 11.65], [9.97, 9.04, 11.96], [6.73, 6.12, 12.56], [7.14, 8.76, 13.76], [8.92, 6.55, 14.19], [9.52, 9.09, 14.6], [6.31, 6.75, 15.18], [6.7, 9.22, 16.48], [8.56, 6.51, 17.13], [9.14, 9.04, 17.18], [6.06, 6.16, 17.77], [6.16, 8.93, 19.08], [9.23, 6.01, 19.6], [8.8, 8.52, 19.84], [6.77, 5.86, 20.3], [6.41, 8.38, 21.65], [9.58, 6.07, 22.23], [9.12, 8.74, 22.48], [7.22, 6.4, 23.07], [6.8, 9.03, 24.24], [10.03, 6.11, 24.85], [9.56, 8.63, 25.11], [7.69, 5.73, 25.74], [7.23, 8.31, 26.85], [5.36, 6.06, 27.48], [10.0, 8.72, 27.74], [8.13, 6.46, 28.36], [7.66, 9.04, 29.48], [5.79, 6.12, 30.1], [5.32, 8.64, 30.37], [8.55, 5.74, 30.97], [8.13, 8.35, 32.14], [6.21, 6.04, 32.71], [5.76, 8.69, 33.01], [8.95, 6.38, 33.55], [8.94, 13.95, 3.24], [5.75, 11.64, 3.78], [6.2, 14.29, 4.09], [8.12, 11.98, 4.65], [8.52, 14.59, 5.83], [5.3, 11.69, 6.42], [5.76, 14.22, 6.7], [7.64, 11.3, 7.31], [8.08, 13.9, 8.44], [9.96, 11.61, 9.06], [5.32, 14.26, 9.33], [7.2, 12.01, 9.93], [7.62, 14.57, 11.1], [9.51, 11.71, 11.68], [10.01, 14.24, 11.91], [6.76, 11.33, 12.54], [7.08, 14.0, 13.8], [9.1, 11.57, 14.26], [9.45, 14.14, 14.46], [6.38, 11.94, 15.12], [6.79, 14.46, 16.53], [8.54, 11.47, 16.78], [9.17, 13.9, 17.34], [6.11, 11.43, 17.71], [6.12, 14.09, 19.08], [9.02, 11.12, 19.66], [8.62, 13.93, 19.99], [6.63, 11.14, 20.3], [6.39, 13.58, 21.67], [9.61, 11.28, 22.22], [9.16, 13.9, 22.54], [7.22, 11.58, 23.03], [6.81, 14.2, 24.26], [10.03, 11.28, 24.86], [9.57, 13.81, 25.13], [7.68, 10.92, 25.72], [7.23, 13.49, 26.86], [5.36, 11.24, 27.48], [10.0, 13.9, 27.75], [8.13, 11.63, 28.36], [7.67, 14.22, 29.48], [5.79, 11.3, 30.1], [5.32, 13.83, 30.37], [8.55, 10.92, 30.97], [8.13, 13.53, 32.14], [6.21, 11.22, 32.71], [5.76, 13.87, 33.01], [8.95, 11.57, 33.55], [5.06, 4.98, 2.44], [2.23, 2.35, 2.84], [4.65, 2.83, 5.07], [1.76, 0.21, 5.49], [4.2, 4.95, 7.71], [1.31, 2.37, 8.14], [3.75, 2.82, 10.34], [0.86, 0.22, 10.77], [3.3, -0.2, 12.97], [0.42, 2.31, 13.51], [2.75, 2.83, 15.64], [2.48, -0.14, 18.46], [4.78, 2.41, 18.39], [0.02, 4.65, 20.71], [2.87, 1.95, 21.21], [0.45, 2.44, 23.39], [3.36, -0.17, 23.83], [0.9, 4.57, 26.03], [3.8, 1.97, 26.46], [1.34, 2.42, 28.67], [4.23, -0.16, 29.1], [1.78, -0.6, 31.31], [4.67, 1.96, 31.73], [2.24, 2.43, 33.96], [5.06, -0.2, 34.37], [5.06, 10.16, 2.44], [2.24, 7.54, 2.84], [4.65, 8.01, 5.08], [1.76, 5.4, 5.5], [4.2, 10.13, 7.71], [1.31, 7.55, 8.14], [3.75, 7.99, 10.34], [0.85, 5.4, 10.79], [3.29, 4.97, 12.98], [0.38, 7.6, 13.39], [2.87, 7.96, 15.55], [-0.08, 5.38, 15.95], [2.36, 5.14, 18.35], [4.84, 7.6, 18.36], [-0.01, 9.72, 20.83], [2.91, 7.16, 21.19], [0.47, 7.59, 23.41], [3.37, 5.0, 23.83], [0.91, 9.76, 26.04], [3.8, 7.16, 26.46], [1.34, 7.6, 28.67], [4.23, 5.02, 29.1], [1.78, 4.58, 31.31], [4.67, 7.15, 31.73], [2.24, 7.61, 33.96], [5.06, 4.99, 34.37], [10.17, 10.16, 2.44], [7.35, 7.54, 2.84], [9.77, 8.01, 5.07], [6.87, 5.4, 5.5], [9.31, 10.13, 7.71], [6.43, 7.55, 8.14], [8.88, 7.98, 10.36], [5.98, 5.39, 10.79], [8.44, 4.96, 13.03], [5.54, 7.54, 13.4], [8.02, 7.86, 15.64], [5.18, 5.31, 16.05], [7.69, 4.91, 18.39], [9.94, 7.48, 18.32], [5.22, 9.8, 20.76], [8.03, 7.15, 21.17], [5.58, 7.61, 23.4], [8.46, 5.01, 23.84], [6.02, 9.76, 26.03], [8.91, 7.16, 26.46], [6.45, 7.6, 28.67], [9.34, 5.02, 29.1], [6.89, 4.58, 31.31], [9.78, 7.15, 31.73], [7.35, 7.61, 33.96], [10.17, 4.99, 34.37], [10.17, 15.34, 2.44], [7.35, 12.72, 2.84], [9.77, 13.19, 5.07], [6.87, 10.58, 5.5], [9.32, 15.32, 7.7], [6.42, 12.73, 8.14], [8.87, 13.19, 10.34], [5.98, 10.58, 10.77], [8.4, 10.1, 12.97], [5.52, 12.75, 13.41], [8.02, 13.14, 15.6], [5.2, 10.53, 15.98], [7.64, 10.24, 18.31], [5.2, 14.96, 20.76], [8.04, 12.34, 21.1], [5.59, 12.79, 23.38], [8.47, 10.21, 23.81], [6.02, 14.93, 26.04], [8.91, 12.34, 26.47], [6.45, 12.78, 28.68], [9.34, 10.2, 29.1], [6.89, 9.76, 31.31], [9.78, 12.33, 31.73], [7.35, 12.8, 33.96], [10.17, 10.17, 34.37], [0.44, -2.17, 17.72]], "top_of_the_easiest_route_A": [[4.08, 4.1, 0.68], [1.13, 1.26, 1.16], [1.46, 3.83, 1.49], [3.5, 1.05, 1.92], [3.5, 3.74, 34.87], [1.46, 0.96, 35.31], [1.13, 3.53, 35.64], [4.08, 0.69, 36.11], [4.08, 9.28, 0.68], [1.13, 6.44, 1.16], [1.46, 9.01, 1.49], [3.5, 6.23, 1.92], [3.5, 8.92, 34.87], [1.46, 6.14, 35.31], [1.13, 8.71, 35.64], [4.08, 5.88, 36.11], [9.2, 9.28, 0.68], [6.24, 6.44, 1.16], [6.58, 9.01, 1.49], [8.61, 6.23, 1.92], [8.61, 8.92, 34.87], [6.58, 6.14, 35.31], [6.24, 8.71, 35.64], [9.2, 5.88, 36.11], [9.2, 14.46, 0.68], [6.24, 11.62, 1.16], [6.58, 14.19, 1.49], [8.61, 11.42, 1.92], [8.61, 14.1, 34.87], [6.58, 11.32, 35.31], [6.24, 13.89, 35.64], [9.2, 11.06, 36.11], [2.67, 0.2, 0.0], [0.33, 2.79, 0.0], [2.67, 5.38, 0.0], [0.33, 7.97, 0.0], [7.79, 5.38, 0.0], [5.44, 7.97, 0.0], [7.79, 10.56, 0.0], [5.44, 13.15, 0.0], [3.83, 3.59, 3.24], [0.64, 1.28, 3.77], [1.09, 3.93, 4.08], [3.01, 1.62, 4.64], [3.42, 4.23, 5.82], [0.2, 1.33, 6.4], [0.66, 3.86, 6.69], [2.54, 0.93, 7.3], [2.98, 3.54, 8.42], [4.86, 1.25, 9.04], [0.21, 3.91, 9.31], [2.1, 1.67, 9.91], [2.53, 4.23, 11.07], [4.43, 1.34, 11.65], [4.86, 3.88, 11.93], [1.65, 0.96, 12.53], [2.09, 3.54, 13.79], [3.97, 1.29, 14.25], [4.46, 3.93, 14.63], [1.24, 1.49, 15.2], [1.62, 4.1, 16.52], [3.77, 1.39, 16.85], [4.07, 3.91, 17.26], [1.19, 1.2, 17.83], [0.98, 3.72, 19.13], [3.96, 0.83, 19.55], [3.62, 3.39, 19.89], [1.71, 0.5, 20.45], [1.2, 3.12, 21.64], [4.43, 0.9, 22.24], [3.96, 3.51, 22.54], [2.09, 1.25, 23.14], [1.64, 3.87, 24.25], [4.89, 0.92, 24.88], [4.42, 3.45, 25.14], [2.56, 0.52, 25.78], [2.08, 3.11, 26.86], [0.22, 0.88, 27.51], [4.86, 3.54, 27.76], [3.0, 1.28, 28.4], [2.53, 3.87, 29.48], [0.66, 0.93, 30.12], [0.19, 3.46, 30.38], [3.43, 0.55, 30.98], [3.0, 3.16, 32.14], [1.09, 0.86, 32.72], [0.64, 3.51, 33.02], [3.83, 1.2, 33.56], [3.83, 8.77, 3.24], [0.64, 6.46, 3.78], [1.09, 9.11, 4.07], [3.0, 6.8, 4.65], [3.43, 9.41, 5.82], [0.2, 6.51, 6.42], [0.67, 9.04, 6.66], [2.54, 6.11, 7.3], [3.0, 8.7, 8.41], [4.86, 6.44, 9.03], [0.23, 9.09, 9.25], [2.08, 6.85, 9.94], [2.57, 9.45, 11.04], [4.4, 6.5, 11.63], [4.88, 9.05, 11.95], [1.64, 6.08, 12.56], [2.1, 8.76, 13.71], [3.89, 6.57, 14.17], [4.45, 9.11, 14.62], [1.25, 6.89, 15.18], [1.79, 9.65, 16.42], [3.82, 6.52, 16.82], [3.98, 9.05, 17.29], [1.16, 6.26, 17.78], [0.62, 9.07, 18.92], [3.99, 6.04, 19.54], [3.52, 8.59, 19.87], [1.67, 5.73, 20.44], [1.23, 8.3, 21.63], [4.43, 6.07, 22.25], [3.97, 8.73, 22.5], [2.1, 6.42, 23.13], [1.65, 9.05, 24.25], [4.9, 6.1, 24.88], [4.41, 8.62, 25.12], [2.56, 5.71, 25.77], [2.08, 8.29, 26.86], [0.22, 6.06, 27.51], [4.86, 8.72, 27.75], [3.0, 6.46, 28.39], [2.53, 9.05, 29.48], [0.66, 6.11, 30.12], [0.2, 8.64, 30.39], [3.43, 5.73, 30.98], [3.0, 8.35, 32.14], [1.09, 6.04, 32.72], [0.64, 8.69, 33.02], [3.83, 6.38, 33.56], [8.94, 8.77, 3.24], [5.76, 6.46, 3.78], [6.2, 9.11, 4.08], [8.12, 6.8, 4.64], [8.53, 9.41, 5.82], [5.31, 6.51, 6.41], [5.77, 9.04, 6.69], [7.66, 6.12, 7.29], [8.1, 8.71, 8.42], [9.98, 6.44, 9.01], [5.34, 9.09, 9.31], [7.21, 6.83, 9.9], [7.66, 9.4, 11.08], [9.55, 6.49, 11.59], [9.99, 9.02, 11.96], [6.75, 6.17, 12.46], [7.14, 8.8, 13.75], [8.97, 6.57, 14.07], [9.56, 9.09, 14.61], [6.41, 6.67, 15.06], [6.7, 9.2, 16.51], [9.39, 6.94, 16.61], [9.07, 9.38, 17.36], [6.31, 6.37, 17.68], [6.06, 8.92, 19.17], [9.25, 6.17, 19.71], [8.65, 8.65, 19.89], [6.6, 6.02, 20.5], [6.38, 8.45, 21.73], [9.56, 6.06, 22.3], [9.11, 8.75, 22.52], [7.22, 6.44, 23.15], [6.77, 9.02, 24.3], [10.01, 6.11, 24.9], [9.53, 8.63, 25.14], [7.67, 5.71, 25.8], [7.2, 8.3, 26.88], [5.34, 6.06, 27.51], [9.98, 8.72, 27.76], [8.12, 6.47, 28.41], [7.64, 9.05, 29.49], [5.78, 6.11, 30.12], [5.31, 8.64, 30.38], [8.54, 5.73, 30.99], [8.12, 8.35, 32.14], [6.2, 6.04, 32.72], [5.75, 8.69, 33.01], [8.95, 6.39, 33.56], [8.95, 13.95, 3.23], [5.75, 11.64, 3.78], [6.2, 14.29, 4.08], [8.12, 11.98, 4.64], [8.54, 14.59, 5.81], [5.31, 11.69, 6.42], [5.78, 14.22, 6.68], [7.66, 11.3, 7.3], [8.1, 13.89, 8.41], [9.98, 11.62, 9.04], [5.33, 14.26, 9.3], [7.22, 12.01, 9.91], [7.64, 14.58, 11.03], [9.53, 11.7, 11.68], [10.06, 14.23, 11.8], [6.8, 11.35, 12.52], [7.03, 14.06, 13.7], [9.13, 11.57, 14.34], [9.46, 14.16, 14.24], [6.4, 11.89, 15.05], [7.05, 14.28, 16.63], [8.9, 12.24, 16.99], [9.59, 14.96, 16.65], [6.21, 11.42, 17.71], [6.16, 13.97, 19.16], [8.99, 11.19, 19.72], [8.65, 13.86, 20.11], [6.6, 11.08, 20.4], [6.39, 13.58, 21.75], [9.58, 11.26, 22.28], [9.12, 13.9, 22.6], [7.19, 11.57, 23.12], [6.77, 14.21, 24.3], [10.0, 11.29, 24.89], [9.54, 13.81, 25.17], [7.66, 10.9, 25.79], [7.2, 13.48, 26.88], [5.33, 11.25, 27.51], [9.98, 13.9, 27.77], [8.12, 11.64, 28.4], [7.64, 14.23, 29.49], [5.78, 11.29, 30.12], [5.31, 13.82, 30.38], [8.54, 10.91, 30.99], [8.12, 13.53, 32.14], [6.2, 11.22, 32.72], [5.75, 13.87, 33.02], [8.95, 11.57, 33.56], [5.06, 4.98, 2.43], [2.24, 2.36, 2.83], [4.66, 2.82, 5.06], [1.77, 0.21, 5.47], [4.21, 4.95, 7.68], [1.32, 2.37, 8.11], [3.76, 2.83, 10.31], [0.89, 0.21, 10.71], [3.31, -0.2, 12.96], [0.41, 2.35, 13.42], [2.93, 2.85, 15.62], [2.42, -0.36, 18.51], [4.83, 2.36, 18.44], [-0.01, 4.66, 20.8], [2.85, 1.98, 21.22], [0.43, 2.42, 23.43], [3.32, -0.17, 23.86], [0.88, 4.57, 26.05], [3.77, 1.97, 26.49], [1.32, 2.42, 28.69], [4.21, -0.16, 29.11], [1.76, -0.61, 31.32], [4.66, 1.96, 31.74], [2.24, 2.43, 33.96], [5.06, -0.19, 34.36], [5.06, 10.16, 2.43], [2.24, 7.54, 2.83], [4.66, 8.01, 5.06], [1.77, 5.4, 5.48], [4.21, 10.14, 7.7], [1.32, 7.55, 8.12], [3.77, 8.0, 10.32], [0.88, 5.39, 10.77], [3.32, 4.98, 13.0], [0.45, 7.58, 13.36], [2.9, 8.02, 15.61], [0.12, 5.53, 16.26], [2.45, 4.96, 18.43], [4.87, 7.49, 18.37], [0.01, 9.78, 20.84], [2.86, 7.1, 21.23], [0.44, 7.6, 23.45], [3.35, 5.0, 23.84], [0.88, 9.76, 26.07], [3.77, 7.15, 26.48], [1.32, 7.6, 28.69], [4.21, 5.02, 29.12], [1.76, 4.58, 31.32], [4.66, 7.15, 31.74], [2.24, 7.61, 33.96], [5.06, 4.99, 34.37], [10.17, 10.16, 2.43], [7.35, 7.54, 2.83], [9.77, 8.01, 5.06], [6.88, 5.4, 5.48], [9.32, 10.14, 7.69], [6.44, 7.55, 8.11], [8.88, 7.99, 10.32], [5.98, 5.4, 10.73], [8.46, 5.0, 12.88], [5.53, 7.52, 13.37], [8.02, 7.98, 15.53], [5.54, 5.26, 16.26], [8.88, 3.54, 18.11], [9.85, 7.64, 18.44], [5.09, 9.77, 20.83], [7.99, 7.14, 21.21], [5.55, 7.6, 23.41], [8.44, 5.01, 23.89], [5.99, 9.75, 26.06], [8.89, 7.16, 26.5], [6.43, 7.6, 28.69], [9.33, 5.02, 29.12], [6.88, 4.58, 31.32], [9.77, 7.15, 31.74], [7.35, 7.61, 33.96], [10.17, 4.99, 34.36], [10.17, 15.35, 2.43], [7.35, 12.72, 2.83], [9.78, 13.19, 5.06], [6.88, 10.58, 5.48], [9.33, 15.32, 7.67], [6.44, 12.73, 8.12], [8.9, 13.18, 10.3], [6.01, 10.58, 10.76], [8.46, 10.12, 12.99], [5.49, 12.74, 13.33], [8.01, 13.14, 15.27], [5.23, 10.51, 16.02], [7.54, 10.17, 18.58], [5.3, 14.94, 20.69], [7.99, 12.31, 21.25], [5.54, 12.8, 23.44], [8.43, 10.18, 23.87], [5.99, 14.93, 26.07], [8.88, 12.34, 26.5], [6.43, 12.78, 28.69], [9.33, 10.2, 29.12], [6.88, 9.76, 31.32], [9.77, 12.33, 31.74], [7.35, 12.8, 33.97], [10.17, 10.17, 34.36], [0.56, 0.53, 16.4]]}, "run_times": ["search for forms and paths on the learned potential PET-MAD, 3 runs (239 to 335 atoms): 47 to 20,531 s each on 16 vCPUs (AMD EPYC, AMD EPYC 9755).", "r²SCAN relaxations of forms, paths and saddles in the DFT code, 96 runs (239 to 335 atoms): 10 to 324 s each on one H100.", "search for forms and paths on the learned potential PET-MAD, 17 runs (239 to 335 atoms): 3 to 9,713 s each on 8 vCPUs (AMD EPYC, AMD EPYC 9755, Intel Xeon).", "r²SCAN single point, with a search for lower electronic states, in the DFT code, 20 runs (239 to 335 atoms): 27 to 69 s each on one H100.", "HSE06 stresses of the perfect crystal, for its lattice, in the DFT code (12 atoms): 42 s on 16 vCPUs (AMD EPYC).", "HSE06 single point, with a search for lower electronic states, in the DFT code, 8 runs (239 to 336 atoms): 85 to 181 s each on one H100.", "r²SCAN electronic permittivity of the perfect crystal (12 atoms): 29 s on 16 vCPUs (AMD EPYC).", "DD-PBE0 stresses of the perfect crystal, for its lattice, in the DFT code (12 atoms): 34 s on 16 vCPUs (AMD EPYC).", "DD-PBE0 single point, with a search for lower electronic states, in the DFT code, 8 runs (239 to 336 atoms): 97 to 219 s each on one H100.", "PBEsol stresses of the perfect crystal, for its lattice, in the DFT code (12 atoms): 10 s on 16 vCPUs (AMD EPYC).", "PBEsol single point, with a search for lower electronic states, in the DFT code, 7 runs (239 to 335 atoms): 16 to 32 s each on one H100.", "r²SCAN single point, with a search for lower electronic states, in the DFT code (336 atoms): 50 s on one H200.", "PBEsol single point, with a search for lower electronic states, in the DFT code, 2 runs (240 to 336 atoms): 21 to 29 s each on one H200.", "r²SCAN band edges of the perfect crystal (12 atoms): 5 s on 16 vCPUs (AMD EPYC).", "HSE06 band edges of the perfect crystal (12 atoms): 14 s on 16 vCPUs (AMD EPYC).", "DD-PBE0 band edges of the perfect crystal (12 atoms): 16 s on 16 vCPUs (AMD EPYC).", "PBEsol band edges of the perfect crystal (12 atoms): 4 s on 16 vCPUs (AMD EPYC).", "r²SCAN relaxations of forms, paths and saddles in the DFT code, 41 runs (239 atoms): 140 to 3,315 s each on 16 vCPUs (AMD EPYC 9755, Intel Xeon 6975P-C, Intel Xeon Platinum 8175M, Intel Xeon Platinum 8259CL, Intel Xeon Platinum 8488C).", "HSE06 single point, with a search for lower electronic states, in the DFT code (240 atoms): 86 s on one H200.", "DD-PBE0 single point, with a search for lower electronic states, in the DFT code (240 atoms): 99 s on one H200."]}